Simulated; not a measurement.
{"material": "amorphous SiO₂/largely crystalline HfO₂ with an oxide layer of 50% Ca and 50% Nb, at 3.6×10¹⁴ cations/cm²", "family": "thinner and thicker dipole layers between amorphous silica and largely crystalline hafnia", "design": {"dopant": "Ca", "codopant": "Nb", "share": 50, "cations": 4}, "added_cations_1e14_per_cm2": {"Ca": 1.81, "Nb": 1.81}, "method": "Learned potentials made this structure. NEP89 quenched the two films, and PET-MAD relaxed them, and then, with every mass set to 25 u, melted the middle of the stack at 5000 K, held it at 3200 K for 4.5 ps, cooled it to 1400 K in 9 ps and then to 100 K, and relaxed it. r²SCAN at 500 eV (PAW, Γ point, dipole correction) then relaxed it for up to 12 steps, towards 0.12 eV/Å. Atoms tagged 0 stayed where the potentials put them, and those tagged 2 moved as one body. The undoped stacks' and crystalline oxides' values were calculated beforehand in the DFT code, with the same PAW files. A threshold shift is the vacuum step of a blank, which is the same stack with a layer of HfO₂, less this stack's. The blank's layer has as many cations as this one. What HSE06 adds to the blank is taken from a blank with eight. No cell was tested for whether bonds still join the silica to the hafnia.", "check_against_measurements": "At this dose the method failed its check. With La, Al and Y, mean shifts from the blank were 0.165 V off, where predicting no shift gives 0.166, though the three came out in the measured order. From the stack with no layer, which wasn't the check's zero, they were 0.05 V off. The measured values were interpolated or scaled from other doses, and the other elements and quantities are unchecked at this one. No measured shift was compared for Ca. No measured shift was compared for Nb.", "limits": "There is no silicon channel, gate metal or fixed charge, and the layer was put at the interface by hand. The potentials have no explicit long-range electrostatics. PET-MAD's energies favour large dipoles more than r²SCAN's do, so it probably exaggerates differences between layers. The slab's free faces can set its gap. The melt's height is fixed by an assumed volume for each oxide, which the added thickness mostly repeats.", "note": "This is one small glass. Its step scatters from glass to glass by 0.6 to 1.2 V, depending on the layer, so only the mean of many is a prediction. A state's shares are as the DFT code divides it among the atoms, and another division would give other shares.", "zero_of_the_shifts": "The blank only adds HfO₂ to HfO₂, which should shift nothing, yet its vacuum step lies 0.21 ± 0.05 V from that of the stack with no layer, for an unknown cause. So the zero of these shifts is unsure by about that much, and those from the blank were mostly more negative than the measured ones.", "threshold_shift_of_all_cells_V": {"mean": -0.224, "standard_error": 0.067, "cells": 128, "mean_from_the_stack_with_no_layer": -0.011}, "r2SCAN": {"vacuum_step_hafnia_less_silica_eV": -1.505, "slab_gap_eV": 3.091, "highest_filled_state_shares": {"Si": 0.03, "O": 0.94, "Hf": 0.0, "Nb": 0.0, "Ca": 0.02}, "lowest_empty_state_shares": {"Si": 0.02, "O": 0.3, "Hf": 0.07, "Nb": 0.61, "Ca": 0.0}, "threshold_shift_V": -0.081, "largest_force_left_eV_per_angstrom": 0.074, "dopants": {"Ca": {"effective_coordination_number": 5.14, "oxygen_bond_angstrom": 2.345, "share_of_its_oxygens_on_Si": 0.58, "share_of_its_oxygens_on_Hf": 0.42}, "Nb": {"effective_coordination_number": 4.22, "oxygen_bond_angstrom": 1.889, "share_of_its_oxygens_on_Si": 0.5, "share_of_its_oxygens_on_Hf": 0.5}}, "Si_O_Si_bridges": 40, "oxygens_on_one_Si": 16, "O_O_bonds": 0}, "structure_from_the_learned_potentials": {"cell_angstrom": [10.5, 10.5, 28.0], "elements": "Si Si Si Si O Si O O O O O O O O Si O Si O O O O Si Si O Si O Si Si O Si O Si O O Si O O Si Si O Si O O O Si O Si O O O O O O O O Si O O O Si O O O O O O Si O O O Si O O O O Hf Hf Hf O O Hf O Hf O Hf O O Hf O O Hf Hf O O Hf Hf O O Hf Hf O O O O Hf O O Hf O Hf O O Hf O O O O O O O Hf O O O O Hf Hf O O O O O Hf Hf O O O O O O O O Hf Hf O Nb O Nb O O Ca O O Ca O", "tags": "10110101010010101001100110010000001010010001110011011111001011010101111012222222211112211112212111111122111221212121221211121121221112221212222211111111111", "positions_angstrom": [[5.724, 0.049, 13.352], [0.029, 0.477, 6.438], [3.627, 1.307, 11.443], [1.192, 8.663, 10.517], [0.359, 4.674, 5.799], [0.313, 9.475, 13.254], [9.82, 3.483, 7.821], [9.306, 9.584, 12.64], [0.684, 6.24, 8.009], [1.317, 9.053, 12.067], [0.181, 1.954, 5.787], [3.672, 9.9, 8.091], [1.007, 5.663, 15.378], [10.15, 7.222, 5.81], [4.982, 3.576, 9.704], [7.643, 7.976, 5.888], [10.315, 6.176, 9.394], [6.54, 6.491, 7.686], [8.519, 3.264, 5.518], [4.723, 1.128, 12.639], [9.439, 5.905, 13.065], [5.299, 6.483, 8.698], [2.772, 0.63, 7.489], [6.306, 2.723, 10.127], [8.143, 10.181, 11.636], [7.267, 3.893, 7.74], [9.726, 9.904, 8.959], [0.243, 5.293, 12.276], [4.418, 3.445, 8.19], [9.18, 8.419, 6.315], [9.658, 9.838, 5.639], [4.358, 3.107, 6.619], [4.987, 6.878, 5.607], [2.139, 1.494, 8.717], [7.584, 2.714, 11.142], [1.559, 10.446, 6.647], [4.269, 5.299, 18.938], [0.732, 6.16, 6.379], [6.57, 6.749, 6.098], [1.372, 2.961, 15.375], [3.713, 6.039, 6.27], [9.44, 8.628, 7.934], [3.912, 6.239, 7.874], [3.863, 2.816, 10.658], [3.917, 9.165, 9.51], [8.604, 7.583, 15.207], [8.556, 4.02, 8.695], [9.779, 0.637, 7.883], [0.52, 3.719, 12.584], [7.358, 3.53, 12.474], [2.232, 6.563, 5.877], [2.107, 1.522, 11.963], [5.34, 5.21, 9.778], [6.672, 9.758, 12.211], [8.741, 3.234, 10.09], [8.331, 6.235, 14.265], [7.074, 5.351, 5.447], [8.817, 5.601, 9.018], [1.495, 6.217, 12.745], [9.993, 3.36, 6.21], [0.026, 7.556, 10.22], [2.621, 8.253, 9.943], [3.708, 4.437, 5.922], [0.617, 9.966, 9.747], [3.584, 1.677, 6.53], [2.943, 5.197, 16.956], [7.146, 3.866, 6.116], [0.319, 5.143, 10.599], [5.099, 7.998, 9.385], [8.522, 9.812, 10.076], [3.636, 4.108, 17.99], [5.812, 2.971, 5.886], [0.703, 8.382, 14.408], [0.853, 6.652, 22.5], [7.857, 6.652, 22.493], [4.356, 0.033, 21.022], [6.106, 2.698, 22.123], [7.856, 0.035, 21.024], [6.106, 4.168, 20.73], [9.608, 6.697, 20.537], [9.605, 2.698, 22.129], [4.329, 7.915, 18.307], [4.442, 9.211, 16.306], [2.978, 0.122, 16.744], [7.765, 9.041, 16.402], [6.107, 6.696, 20.537], [9.606, 4.169, 20.738], [7.972, 4.136, 17.329], [9.343, 2.42, 14.322], [2.204, 3.228, 18.176], [5.588, 5.753, 15.009], [7.856, 5.283, 21.02], [7.852, 3.846, 22.55], [0.864, 0.531, 18.732], [0.856, 5.285, 21.025], [7.157, 2.864, 14.403], [7.932, 7.941, 18.055], [6.836, 6.496, 13.689], [0.832, 4.305, 16.942], [2.558, 6.954, 18.212], [0.676, 0.335, 14.066], [8.03, 4.824, 15.143], [2.602, 1.449, 20.54], [2.605, 9.421, 20.739], [9.421, 1.265, 18.373], [0.776, 7.993, 18.125], [5.464, 3.892, 14.551], [0.854, 0.036, 21.025], [6.108, 1.446, 20.54], [6.103, 6.8, 18.279], [2.602, 6.7, 20.542], [0.952, 5.518, 18.819], [4.356, 5.284, 21.021], [6.134, 5.246, 17.014], [4.358, 6.65, 22.495], [7.826, 5.544, 18.925], [9.605, 9.42, 20.734], [4.357, 3.843, 22.548], [4.469, 0.374, 18.954], [6.107, 9.418, 20.733], [6.245, 1.434, 18.242], [6.134, 10.279, 16.879], [9.609, 5.456, 17.087], [0.855, 1.403, 22.5], [9.892, 2.937, 17.33], [9.674, 6.829, 18.486], [2.606, 2.697, 22.125], [6.784, 0.911, 14.211], [7.854, 9.094, 22.55], [0.853, 9.095, 22.551], [7.805, 2.717, 18.79], [4.559, 2.782, 17.938], [2.788, 1.254, 18.379], [2.604, 7.948, 22.127], [4.356, 9.092, 22.549], [0.856, 3.846, 22.553], [7.781, 0.198, 18.931], [7.856, 1.403, 22.499], [3.808, 6.43, 14.362], [4.355, 1.401, 22.494], [2.606, 4.17, 20.736], [9.605, 1.449, 20.543], [6.106, 7.946, 22.123], [9.605, 7.947, 22.123], [8.209, 1.292, 11.607], [2.003, 6.856, 14.504], [7.032, 2.511, 16.48], [0.562, 2.278, 13.896], [5.947, 7.704, 16.315], [3.992, 10.424, 10.57], [1.201, 2.671, 10.174], [4.882, 9.584, 14.384], [9.265, 10.326, 16.803], [0.939, 9.608, 16.43], [2.684, 7.913, 16.245]]}, "structure_after_r2SCAN": {"cell_angstrom": [10.5, 10.5, 28.0], "elements": "Si Si Si Si O Si O O O O O O O O Si O Si O O O O Si Si O Si O Si Si O Si O Si O O Si O O Si Si O Si O O O Si O Si O O O O O O O O Si O O O Si O O O O O O Si O O O Si O O O O Hf Hf Hf O O Hf O Hf O Hf O O Hf O O Hf Hf O O Hf Hf O O Hf Hf O O O O Hf O O Hf O Hf O O Hf O O O O O O O Hf O O O O Hf Hf O O O O O Hf Hf O O O O O O O O Hf Hf O Nb O Nb O O Ca O O Ca O", "tags": "10110101010010101001100110010000001010010001110011011111001011010101111012222222211112211112212111111122111221212121221211121121221112221212222211111111111", "positions_angstrom": [[5.862, -0.031, 13.249], [0.029, 0.477, 6.438], [3.717, 1.25, 11.408], [1.217, 8.606, 10.437], [0.359, 4.674, 5.799], [0.474, 9.385, 13.203], [9.82, 3.483, 7.821], [9.437, 9.574, 12.642], [0.684, 6.24, 8.009], [1.429, 9.034, 11.96], [0.181, 1.954, 5.787], [3.672, 9.9, 8.091], [1.459, 5.52, 15.07], [10.15, 7.222, 5.81], [5.016, 3.561, 9.687], [7.643, 7.976, 5.888], [10.322, 6.154, 9.367], [6.54, 6.491, 7.686], [8.519, 3.264, 5.518], [4.842, 1.059, 12.567], [9.728, 5.812, 12.862], [5.299, 6.483, 8.698], [2.772, 0.63, 7.489], [6.332, 2.675, 10.061], [8.244, 10.125, 11.633], [7.267, 3.893, 7.74], [9.726, 9.904, 8.959], [0.545, 5.247, 12.108], [4.418, 3.445, 8.19], [9.18, 8.419, 6.315], [9.658, 9.838, 5.639], [4.358, 3.107, 6.619], [4.987, 6.878, 5.607], [2.139, 1.494, 8.717], [7.625, 2.656, 11.059], [1.559, 10.446, 6.647], [4.711, 5.166, 18.633], [0.732, 6.16, 6.379], [6.57, 6.749, 6.098], [1.784, 2.812, 15.096], [3.713, 6.039, 6.27], [9.44, 8.628, 7.934], [3.912, 6.239, 7.874], [3.91, 2.768, 10.646], [3.919, 9.123, 9.477], [8.941, 7.409, 14.989], [8.556, 4.02, 8.695], [9.779, 0.637, 7.883], [0.927, 3.711, 12.415], [7.452, 3.528, 12.35], [2.232, 6.563, 5.877], [2.199, 1.462, 11.967], [5.352, 5.194, 9.772], [6.777, 9.639, 12.131], [8.784, 3.189, 10.045], [8.651, 6.056, 14.082], [7.074, 5.351, 5.447], [8.817, 5.601, 9.018], [1.775, 6.244, 12.463], [9.993, 3.36, 6.21], [0.027, 7.508, 10.232], [2.63, 8.18, 9.836], [3.708, 4.437, 5.922], [0.649, 9.916, 9.684], [3.584, 1.677, 6.53], [3.487, 5.076, 16.588], [7.146, 3.866, 6.116], [0.455, 5.079, 10.446], [5.121, 7.991, 9.379], [8.57, 9.75, 10.08], [4.136, 3.987, 17.642], [5.812, 2.971, 5.886], [0.94, 8.244, 14.279], [1.337, 6.504, 22.186], [8.341, 6.504, 22.178], [4.84, -0.115, 20.708], [6.589, 2.55, 21.808], [8.34, -0.113, 20.71], [6.59, 4.02, 20.416], [10.092, 6.549, 20.223], [10.089, 2.549, 21.815], [4.766, 7.784, 18.059], [4.833, 9.114, 16.202], [3.379, 0.04, 16.475], [8.182, 8.907, 16.145], [6.591, 6.548, 20.223], [10.09, 4.02, 20.424], [8.455, 4.007, 17.069], [9.689, 2.294, 13.949], [2.694, 3.132, 17.831], [5.839, 5.648, 14.818], [8.34, 5.135, 20.705], [8.336, 3.697, 22.236], [1.333, 0.422, 18.421], [1.34, 5.137, 20.711], [7.488, 2.742, 14.218], [8.387, 7.803, 17.786], [7.147, 6.285, 13.522], [1.293, 4.163, 16.616], [3.009, 6.802, 17.921], [0.941, 0.207, 14.008], [8.483, 4.625, 14.931], [3.086, 1.301, 20.226], [3.089, 9.273, 20.424], [9.885, 1.134, 18.066], [1.24, 7.868, 17.884], [5.799, 3.762, 14.49], [1.338, -0.113, 20.711], [6.592, 1.297, 20.225], [6.572, 6.665, 18.004], [3.086, 6.551, 20.227], [1.44, 5.38, 18.496], [4.84, 5.136, 20.707], [6.59, 5.114, 16.776], [4.841, 6.502, 22.181], [8.315, 5.413, 18.63], [10.089, 9.272, 20.419], [4.84, 3.695, 22.234], [4.931, 0.204, 18.622], [6.59, 9.269, 20.419], [6.722, 1.297, 17.961], [6.584, 10.144, 16.61], [10.086, 5.331, 16.792], [1.339, 1.255, 22.186], [10.355, 2.81, 17.034], [10.141, 6.706, 18.181], [3.09, 2.549, 21.811], [6.963, 0.828, 14.045], [8.338, 8.946, 22.236], [1.336, 8.947, 22.237], [8.299, 2.581, 18.535], [5.037, 2.643, 17.684], [3.261, 1.167, 18.09], [3.088, 7.8, 21.812], [4.84, 8.944, 22.235], [1.34, 3.697, 22.238], [8.257, 0.053, 18.631], [8.34, 1.254, 22.185], [4.141, 6.341, 13.987], [4.839, 1.253, 22.18], [3.09, 4.022, 20.422], [10.089, 1.3, 20.229], [6.59, 7.798, 21.808], [10.089, 7.798, 21.809], [8.224, 1.235, 11.542], [2.368, 6.796, 14.224], [7.497, 2.348, 16.265], [0.947, 2.141, 13.626], [6.337, 7.576, 16.07], [3.993, 10.356, 10.557], [1.33, 2.777, 10.13], [5.067, 9.466, 14.247], [9.696, 10.183, 16.516], [1.374, 9.517, 16.212], [3.101, 7.79, 15.989]]}, "run_times": ["melt and quench of 2 cells with the learned potential PET-MAD, 64 runs (155 atoms): 2,238 to 5,243 s each on 4 vCPUs (AMD EPYC, Intel Xeon).", "r²SCAN relaxation, 128 runs (155 atoms): 98 to 640 s each on 16 vCPUs (AMD EPYC, Intel Xeon).", "HSE06 single point, 4 runs (155 atoms): 400 to 647 s each on 16 vCPUs (AMD EPYC)."]}